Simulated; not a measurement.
{"formula": "Ba2LaCr2TaO8", "space_group": "P4/mmm", "property": "effective masses", "method": {"name": "r²SCAN+U without spin–orbit coupling or phonons, as the bare bands' conductivity masses, averaged over each edge's carriers at 300 K", "program": "The DFT code and BoltzTraP2 26.3.1", "known_error": "We have no test on magnets, whose masses depend strongly on the functional and the U."}, "notes": ["A carrier's mass is the harmonic mean over directions.", "The distance to the next band is the least at one k-point, among the states within 0.1 eV of the edge.", "The moments are held in their order, which a real crystal may have lost at 300 K. Another order, even of nearly the same energy, can halve or double a heavy mass.", "Values are capped at 50 mₑ. A heavier mass is only rough, and the interpolation's noise can make it far too light.", "These masses can depend strongly on the U, and with the same U two codes differed by a quarter in one of our tests. Real carriers in such a crystal may hop as small polarons, which are left out.", "The remaining notes are on the crystal's structure and ground state.", "In our tests on oxides, the gap in r²SCAN with a U missed measured ones by 0.5 eV on average, and was about as often too wide as too narrow.", "r²SCAN+U can choose the wrong magnetic order, or give one to a crystal that really has none."], "caution": "Some of these results are doubtful; see the notes after them.", "structure": {"cell": {"a": 4.01, "c": 11.909}, "sites": [["Ba", "2g", 0, 0, 0.3072], ["La", "1a", 0, 0, 0], ["Cr", "2h", 0.5, 0.5, 0.1409], ["Ta", "1d", 0.5, 0.5, 0.5], ["O", "2e", 0, 0.5, 0.5], ["O", "2h", 0.5, 0.5, 0.3355], ["O", "4i", 0, 0.5, 0.135]], "relaxed_in": "r²SCAN+U (U = 1 eV on Cr)", "starting_structure": "a calculated one from the Open Quantum Materials Database"}, "values": {"electron_mass_mₑ": 0.47, "electron_masses_by_direction_mₑ": {"in the ab plane": 0.31, "along c": "over 50"}, "electron_density_of_states_mass_mₑ": 1.1, "effective_density_of_conduction_states_at_300_K_per_cm3": 2.8e+19, "distance_to_the_next_conduction_band_of_its_spin_eV": 1.69, "hole_mass_mₑ": 1.9, "hole_masses_by_direction_mₑ": {"in the ab plane": 7.7, "along c": 0.78}, "hole_density_of_states_mass_mₑ": 4.1, "effective_density_of_valence_states_at_300_K_per_cm3": 2.1e+20, "distance_to_the_next_valence_band_of_its_spin_eV": 0.23}, "ground_state": {"method": "r²SCAN+U", "program": "dft", "energy_above_hull_meV_per_atom": 34, "magnetic_order": "antiferromagnetic"}, "notes_on_the_results": {"notes": ["Electrons: 0.31 mₑ in the ab plane and over 33000 along c, with a harmonic mean of 0.47. Their density-of-states mass, with all bands and valleys, is 1.07 mₑ. At the edge's own wavevector, the next band of its spin lies 1.80 eV higher. Among the states within 0.1 eV of the edge, that vertical distance falls to about 1.69 eV.", "The gap of these bands, 0.34 eV, is well under HSE06's, 1.08, but HSE06 can overstate the gaps of such compounds, so either may be the nearer.", "The real crystal may be a metal, without these band edges.", "The magnetic cell is twice as large as the crystal's primitive cell. That folds the bands, so the next band can be the same one, brought from another wavevector.", "The remaining notes are on the crystal's structure and ground state.", "The lowest calculated mixture of competing phases rests on the fitted energy of Cr, with which that metal's compounds are usually off by 0.1 eV for each of its atoms, and seldom by over 0.3. Alloys and other metal-rich compounds of Cr are left out in r²SCAN+U, and one of them might lower the mixture."]}, "run_times": {"this_property": ["r²SCAN+U single point with band energies, 7 runs (28 atoms, 100 k-points, spin-polarised): from 21 s (bands at 1 k-point) to 2.2 min (bands at 320 k-points) on 16 vCPUs, summing to 7.9 min.", "BoltzTraP2, band interpolation and Boltzmann transport (28 atoms, 10 bands, 469 irreducible k-points): 13 s on 4 vCPUs (AMD EPYC).", "Together these used 2.1 vCPU-hours."]}}